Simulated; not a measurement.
{"formula": "Ga2SbAs", "space_group": "I-42d", "property": "vacancy", "of": {"defect": "Sb vacancy", "charge": 0}, "method": {"name": "r²SCAN+rVV10 supercell, relaxed in a fixed cell", "program": "dft", "known_error": "In 25 pure metals the vacancy's energy was 0.3 eV from the measured one on average and up to 1.1 eV off, and five vacancies other than O's in compounds with a gap were 0.2 to 1.1 eV too low; no alloy or metallic compound was checked, and of magnetic compounds only two oxides, whose O vacancies were 0.3 and 0.9 eV too high."}, "notes": ["It is in a supercell of 64 atoms that repeats every 11.8 Å.", "In the compound the chemical potential of Sb is at most its element's, and wherever it is lower, the vacancy costs less by as much.", "Only the neutral defect was calculated, though in a crystal with a gap a charged one may cost less.", "The values leave out spin–orbit coupling.", "The remaining notes are on the crystal's structure and ground state.", "Without spin–orbit coupling, a narrow gap in r²SCAN+rVV10 of a compound of Sb, Te, Hg or Tl can be too wide as well as too narrow.", "With spin–orbit coupling a gap in r²SCAN+rVV10 is usually too narrow, so it needn't be nearer the real one than the gap without."], "structure": {"cell": {"a": 5.88, "c": 11.717}, "sites": [["Ga", "8d", 0.2749, 0.25, 0.125], ["Sb", "4a", 0, 0, 0], ["As", "4b", 0, 0, 0.5]], "relaxed_in": "r²SCAN+rVV10", "starting_structure": "a calculated one from the Alexandria database"}, "values": {"formation_energy_with_its_atom_put_in_its_element_eV": 3.46, "the_same_with_no_atom_moved_eV": 3.99, "element_as": "rhombohedral Sb (space group R-3m)", "change_of_net_moment_muB": null}, "ground_state": {"method": "r²SCAN+rVV10", "program": "dft", "energy_above_hull_meV_per_atom": 17, "magnetic_order": "none"}, "notes_on_the_results": {"notes": ["Relaxing moves the nearest atoms: 4 Ga by between 0.94 Å inwards and 0.41 Å outwards. The distances that shorten by 0.4 Å or more, to under 3.6 Å, are 2 Ga–Ga from 4.26 to 2.98 Å.", "It has a moment of 0.75 μB. This cell's electrons don't divide between the spins in whole numbers, as a lone defect's would, so its moment is unsure. The crystal's gap in r²SCAN+rVV10 is 0.70 eV, and the vacancy leaves 1.0 empty states in it, about 0.3 eV above the valence band (from −0.2 to 0.6 eV in this cell). Its filled levels lie in the valence band or near it, so any electrons that it frees lie that low, which doesn't rule out a deep donor.", "A learned potential (PET-OMat) gave DFT its first guess. It also pushed the atoms around this vacancy to look for other minima, and the lowest that it reached in that way led DFT to the form that counts. Such a search can miss a still lower one. Also relaxed: the same site from its first guess, 0.16 eV higher (its largest move is Ga's 0.35 Å and its highest filled level lies about 0.4 eV above the valence band)."]}, "run_times": {"this_property": ["The learned potential PET-OMat, relaxations of a supercell with a vacancy (63 atoms, 1 defect position): 39 s on 16 vCPUs (AMD EPYC).", "r²SCAN+rVV10 relaxation in a fixed cell, 5 runs (9 k-points): from 47 s to 1.8 min (both of those: 63 atoms, 5 steps) on 16 vCPUs (AMD EPYC), summing to 6.7 min.", "r²SCAN+rVV10 single point, 9 runs (63 atoms): from 47 s (9 k-points, spin-polarised) to 5.7 min (32 k-points, spin-polarised) on 16 vCPUs (AMD EPYC), summing to 16 min.", "r²SCAN+rVV10 single point, 2 runs (8 atoms): 10 s (256 k-points) and 13 s (72 k-points) on 4 vCPUs (Intel Xeon).", "Together these used 6.4 vCPU-hours.", "Its runs, timed or not, include those on the perfect crystal, but not any shared ones behind its element's energy."]}}